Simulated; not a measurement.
{"formula": "AgBi2Se3Cl", "space_group": "P2_1/m", "property": "point defect", "of": {"defect": "Cl on Se's site", "site": ["Se", "2e", 0.2024, 0.25, 0.6649]}, "method": {"name": "r²SCAN+rVV10 supercell at one k-point, searched from several starting structures in PBEsol, corrected for its size, and set against HSE06's band edges", "program": "VASP 6.6.1, with our DFT code for the band edges and the permittivity, and pydefect 0.10.1 for the correction"}, "notes": ["Only the nearest neighbours are listed, so longer bonds may be left out.", "The remaining notes are on the crystal's structure and ground state.", "r²SCAN+rVV10 puts Cu's and Ag's filled d levels too high, so such a compound's gap is typically 0.6 to 1.1 eV too narrow, and can close.", "With spin–orbit coupling a gap in r²SCAN+rVV10 is usually too narrow, so it needn't be nearer the real one than the gap without."], "caution": "Some of these results are doubtful; see the notes after them.", "structure": {"cell": {"a": 8.025, "b": 4.105, "c": 11.145, "beta": 104.13}, "sites": [["Ag", "2e", 0.0488, 0.25, 0.4136], ["Bi", "2e", 0.1912, 0.25, 0.9329], ["Bi", "2e", 0.5334, 0.25, 0.3425], ["Se", "2e", 0.0458, 0.25, 0.151], ["Se", "2e", 0.2024, 0.25, 0.6649], ["Se", "2e", 0.69, 0.25, 0.5884], ["Cl", "2e", 0.5948, 0.25, 0.9021]], "relaxed_in": "r²SCAN+rVV10", "starting_structure": "a measured one from the Crystallography Open Database"}, "values": {"host_band_gap_eV": 1.1, "stable_charges": [1, 0], "transition_levels": [{"charges": "+1/0", "above_valence_band_eV": 1.1, "below_conduction_band_eV": 0.0, "kind": "shallow donor"}], "formation_energy_with_fermi_level_at_valence_band_top_eV": {"+1": -0.49, "0": 0.61}, "formation_energy_with_fermi_level_in_mid_gap_eV": 0.06, "growth_for_these_energies": {"favours_the_defect": "most", "chemical_potentials_from_elements_at_0_K_eV": {"Cl": -1.49, "Se": -0.37}, "in_equilibrium_with": ["elemental Ag", "solid BiSeCl from the Materials Project"]}, "opposite_growth": {"chemical_potentials_from_elements_at_0_K_eV": {"Cl": -1.4, "Se": -0.03}, "in_equilibrium_with": ["solid AgBiSe₂ from the Materials Project", "solid AgSe₂ (structure by analogy)", "solid Bi₂Se₃ from the Materials Project"], "adds_to_formation_energy_eV": 0.27}}, "ground_state": {"method": "r²SCAN+rVV10", "program": "our DFT code", "energy_above_hull_meV_per_atom": 0, "magnetic_order": "none"}, "notes_on_the_results": {"notes": ["Charges from +1 to −1 were calculated, in a supercell of 56 atoms whose images lie 11.5 Å apart. There, at one mean-value k-point, away from Γ, VASP relaxed twelve defect structures with PBEsol, and then, with r²SCAN+rVV10, the best at each charge that the defect held. A relaxation stops, often at its first step in the second functional, once it is predicted to gain under 4 meV more in the first or 8 meV in the second, and that gain is counted. One that runs out of steps may have up to 50 meV left. The size correction (after Kumagai and Oba) uses a static permittivity of 21 to 115 by axis. Of three sites it is on the one that is lowest at a charge of +1, by 0.04 and 0.14 eV in PBEsol. Its other charges were started only there, and on another site its levels may differ.", "Aligned by the mean electrostatic potential, HSE06's valence-band top lies 0.28 eV below r²SCAN+rVV10's, and its conduction-band bottom 0.13 eV above r²SCAN+rVV10's, whose gap is 0.69 eV with the supercell's settings. These values leave out spin–orbit coupling, which narrows the ground state's gap by 0.23 eV. Unless it is said below, a deep level stays put while those edges move, so its depth changes by that edge's shift.", "The level (+1/0) is shallow: no deeper state of its electron was found by a search that began in PBEsol, and a hydrogen-like model with a calculated band mass of 0.29 free-electron masses binds it by under 0.01 eV.", "At a charge of +1, it has 3 Ag at 2.84 to 2.93 Å and 3 Bi at 3.07 to 3.18 Å, where Se had 3 Ag at 2.77 to 2.86 Å and 3 Bi at 2.97 to 3.01 Å.", "At a charge of −1 the extra electrons spread widely from each of the search's usual starting structures that settled in PBEsol, whose conduction band lies too low. So four distorted starting structures were relaxed again at a k-point where that band lies 0.26 eV higher. None gave a settled structure with those electrons localised in the gap. A DX centre isn't ruled out.", "Cl₂ is taken as no richer than at 1000 K and 1 bar, and all else is at 0 K. With the Fermi level less than 0.49 eV above the valence-band top its energy is below zero, so it would form until it had pushed the Fermi level back."], "on_the_method": {"known_error": "This sort of defect wasn't checked systematically, but donors' levels deeper than 0.1 eV were 0.4 eV from measured ones on average, and anion vacancies' 0.6 eV; formation energies were 0.5 eV off for Schottky and Frenkel pairs, nearly all in halides, and a like calculation of neutral oxygen vacancies was 0.8 eV off."}}, "run_times": {"this_property": ["Our DFT code, r²SCAN single point (14 atoms, 30 k-points): 15 s on 4 vCPUs (AMD EPYC).", "Our DFT code, r²SCAN single point (14 atoms, 120 k-points): 10 s on 16 vCPUs (AMD EPYC).", "Our DFT code, r²SCAN single point with band energies, 2 runs (14 atoms, 70 k-points): 16 s (bands at 79 k-points) and 20 s (bands at 134 k-points) on 16 vCPUs (AMD EPYC).", "Our DFT code, r²SCAN single point with band energies, 3 runs (14 atoms, 70 k-points): from 20 s (bands at 5 k-points) to 22 s (bands at 10 k-points) on 4 vCPUs (AMD EPYC), summing to 63 s.", "Our DFT code, HSE06 single point with band energies (14 atoms, 48 k-points, bands at 6 k-points): 5.1 min on 16 vCPUs (AMD EPYC).", "Our DFT code, HSE06 single point (14 atoms, 48 k-points): 3.6 min on 16 vCPUs (AMD EPYC).", "Our DFT code, r²SCAN single point with band energies (14 atoms, 70 k-points, bands at 4 k-points): 19 s on 4 vCPUs (AMD EPYC).", "Our DFT code, r²SCAN DFPT Γ-point phonons, permittivity and Born charges with their ground state (14 atoms, 70 k-points, 270-point k-mesh for the density and further k-points of its own for the field's response): 5.3 min on 16 vCPUs (AMD EPYC).", "Our DFT code, r²SCAN DFPT Γ-point phonons with their ground state (14 atoms, 240 k-points): 2.6 min on 16 vCPUs (AMD EPYC).", "pydefect, finite-size charge corrections, 11 runs: 2 to 4 s each on 4 vCPUs (AMD EPYC), summing to 37 s.", "Its runs, timed or not, include those on the perfect crystal, and any on an element, but not those behind its hull of competing phases."]}}